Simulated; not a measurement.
{"formula": "Pd(IO3)2", "space_group": "Pbca", "property": "relaxed structure and ground state", "method": {"name": "vdW-DF3-opt2", "program": "VASP 6.6.1", "in_general": "The crystal is relaxed with density functional theory in VASP, a plane-wave PAW code, using vdW-DF3-opt2, a nonlocal van der Waals functional, with spin. DFT starts from a learned potential's guess (PET-MAD or PET-OMat) where that lies near the starting structure, and from the starting structure too where the guess goes far. A few collinear magnetic orders are tried wherever a moment survives, and the relaxation keeps the starting symmetry unless such an order lowers it. All this is at 0 K, for perfectly ordered crystals, without zero-point energy, spin–orbit coupling or a Hubbard U. VASP gives the energies, forces and stresses, and our own optimiser moves the atoms and the cell, with the stress corrected for the finite cutoff."}, "structure": {"cell": {"a": 5.738, "b": 5.958, "c": 15.123}, "sites": [["Pd", "4a", 0, 0, 0], ["I", "8c", 0.0308, 0.0798, 0.3464], ["O", "8c", 0.1257, 0.6696, 0.605], ["O", "8c", 0.1818, -0.0178, 0.4469], ["O", "8c", 0.2391, 0.7289, 0.284]], "relaxed_in": "vdW-DF3-opt2", "starting_structure": "a measured one from the Crystallography Open Database", "before_relaxation": {"space_group": "Pbca", "cell": {"a": 5.839, "b": 6.037, "c": 15.071}, "sites": [["Pd", "4a", 0, 0, 0], ["I", "8c", 0.0369, 0.0905, 0.3486], ["O", "8c", 0.1213, 0.6716, 0.6045], ["O", "8c", 0.1838, 0.0044, 0.448], ["O", "8c", 0.2449, 0.7341, 0.2859]]}}, "values": {"volume_Å3_per_atom": 14.36, "density_g_per_cm3": 5.86, "formation_energy_eV_per_atom": -0.409, "band_gap_eV": 1.01, "least_direct_gap_eV": 1.15, "magnetic_order": "none"}, "measured": ["Measured at an unlisted temperature: a = 5.839 Å, b = 6.037 Å and c = 15.071 Å (Sun et al., Inorganic Chemistry, 2010; COD 4316838). The relaxed volume is 2.7% smaller. In the measured cell, the relaxed fractional coordinates put every atom within 0.14 Å of its measured place. One I atom's 3 nearest O in the measured crystal lie at a mean of 1.82 Å, and in the relaxed one the same atoms lie at a mean of 1.86 Å. Either the calculation or the measurement may be at fault, since published coordinates are often much less sure than the cell."], "notes_on_the_results": {"notes": ["Relaxed Pd(IO₃)₂: space group Pbca, 36 atoms in the primitive cell, 14.36 Å³ per atom, 5.86 g/cm³", "Neighbours: Pd has 4 O (2 at 2.00 and 2 at 2.02 Å) [PdO₄ square]. I has 3 O (1 at 1.84, 1 at 1.85 and 1 at 1.89 Å) [IO₃ trigonal pyramid]. O1 has 1 I at 1.89 Å and 1 Pd at 2.02 Å (I–O–Pd 122°). O2 has 1 I at 1.84 Å and 1 Pd at 2.00 Å (I–O–Pd 138°). O3 has 1 I at 1.85 Å.", "The strongest bonds, judged by their lengths, form layers, and the shortest contact between those is I–O at 2.66 Å.", "Formation energy: −0.409 eV per atom, from fcc Pd (space group Fm-3m, ferromagnetic in vdW-DF3-opt2, unlike the real metal), solid I₂ (space group Cmce) and O₂ molecules.", "Magnetism: no moments survive from a start with parallel spins.", "Band gap (vdW-DF3-opt2): 1.01 eV, indirect, from the zone-boundary point k = (0.5, 0.5, 0.5) to a point near k = (0, 0.21, 0). The least direct gap is 1.15 eV, at a point near k = (0, 0.18, 0). Here k is in the reciprocal axes of the conventional cell."]}, "run_times": {"this_calculation": ["The learned potential PET-MAD, first guess at the structure, which DFT may not use (36 atoms): 17 s on 4 vCPUs (Intel Xeon).", "VASP, vdW-DF3-opt2 single point (36 atoms, 12 k-points, spin-polarised, light settings): 2.5 min on 32 vCPUs (Intel Xeon).", "The learned potential PET-OMat, finite-difference Hessian to precondition DFT's relaxation, 2 runs (36 atoms): 10 to 12 s each on 4 vCPUs (Intel Xeon).", "VASP, vdW-DF3-opt2 relaxation, 2 runs (36 atoms): 10 min (36 k-points, 3 steps) and 12 min (12 k-points, 7 steps) on 32 vCPUs (AMD EPYC).", "VASP, vdW-DF3-opt2 single point with band energies (36 atoms, 18 k-points, bands at 89 k-points): 13 min on 32 vCPUs (AMD EPYC).", "Together these used 20 vCPU-hours."]}}